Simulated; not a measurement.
{"formula": "MgNb4VO12", "space_group": "P1", "property": "refractive index and optical absorption", "method": {"name": "r²SCAN+U by independent particles, moved to HSE06's gap, without excitons, local fields, phonons or spin–orbit coupling", "program": "dft", "known_error": "We have no test on magnets, and in our tests on 54 other crystals with direct gaps over 1.2 eV, it missed the refractive index measured below the gap by 3% on average."}, "notes": ["In a magnet one shift for all transitions is crude, and those within an ion's own shell, which colour many such crystals, are missing.", "HSE06 can hold up moments and open a false gap in a compound that is really a metal, as many with one d electron or a mixed valence are.", "The onsets share the error of HSE06's gap. In our tests on seven magnetic oxides of Ti or V, HSE06's gap was 0.9 to 2.2 eV wider than the measured one.", "The remaining notes are on the crystal's structure and ground state.", "In our tests on oxides, the gap in r²SCAN with a U missed measured ones by 0.5 eV on average, and was about as often too wide as too narrow.", "r²SCAN+U can choose the wrong magnetic order, or give one to a crystal that really has none."], "caution": "The crystal's structure or ground state is in some doubt; see the notes after the results.", "values": {"refractive_index_at_long_wavelengths": 2.45, "electronic_permittivity": 6.0, "refractive_index_at_589_nm": 2.36, "refractive_index_at_589_nm_by_polarisation": {"at 37° from a": 2.1, "at 35° from c": 2.26, "at 17° from b": 2.68}, "birefringence_at_long_wavelengths": 0.219, "birefringence_at_589_nm": 0.58, "abbe_number": null, "onset_of_direct_absorption_at_1_per_μm_eV": 1.53, "onset_above_band_gap_eV": 0.17, "onset_of_direct_absorption_at_10_per_μm_eV": 1.72, "direct_absorption_at_589_nm_per_μm": 13, "efficiency_of_an_ideal_solar_cell_0.5_μm_thick_by_direct_absorption_percent": 27.8}, "structure": {"cell": {"a": 5.194, "b": 5.596, "c": 7.556, "alpha": 94.47, "beta": 90.79, "gamma": 89.82}, "sites": [["Mg", "1a", -0.005, -0.011, 0.0053], ["Nb", "1a", 0.0103, 0.5764, 0.2075], ["Nb", "1a", -0.0251, 0.579, 0.7003], ["Nb", "1a", 0.4682, 0.1145, 0.7328], ["Nb", "1a", 0.5111, 0.1215, 0.2251], ["V", "1a", 0.4977, 0.7289, 0.4117], ["O", "1a", 0.1362, 0.5939, 0.4658], ["O", "1a", 0.1709, 0.2676, 0.1471], ["O", "1a", 0.1925, 0.9117, 0.7869], ["O", "1a", 0.2881, 0.8021, 0.1793], ["O", "1a", 0.3004, 0.3995, 0.7739], ["O", "1a", 0.4033, 0.0866, 0.4721], ["O", "1a", 0.6336, 0.1037, 0.9782], ["O", "1a", 0.6764, 0.4243, 0.2892], ["O", "1a", 0.6931, 0.786, 0.6509], ["O", "1a", 0.7896, 0.8929, 0.2644], ["O", "1a", 0.8012, 0.2966, 0.6753], ["O", "1a", 0.9099, 0.6243, 0.9702]], "relaxed_in": "r²SCAN+U (U = 1 eV on V)", "starting_structure": "a calculated one from the Materials Project"}, "ground_state": {"method": "r²SCAN+U", "program": "dft", "energy_above_hull_meV_per_atom": 98, "magnetic_order": "antiferromagnetic"}, "notes_on_the_results": {"notes": ["Every transition is moved up by 0.67 eV, which makes the least direct gap 1.45 eV, as in HSE06. The band gap in HSE06 is 1.36 eV, and without phonons nothing is absorbed between the two. The calculated cell, of 36 atoms, is nearly 4 copies of a smaller one, whose bands it folds together, so the least direct gap here may be an indirect gap of that smaller cell.", "The transition across r²SCAN+U's least direct gap is forbidden or nearly so: its Kane energy 2|p|²/m is under 0.01 eV. The first transition at that point whose mean Kane energy is 1 eV or more lies 2.97 eV higher.", "Some polarisation reaches 1 per μm at 1.49 eV, and at 1.58 eV all of them do, a spread of 0.08 eV. The first polarisation lies at 38° from c and the last at 11° from b, 63° apart.", "Up to 8 eV, the mean ε₂, smoothed by 0.1 eV, has peaks of 3.3 at 1.9 eV and 7.7 at 6.4 eV.", "Light of 589 nm lies above the direct gap, so the index there is the real part of a complex one, which we haven't tested and which can change fast with the wavelength. The mean index doesn't rise from 656 nm to 486, where it is 2.58 and 2.26, so it has no Abbe number.", "Sunlight (AM1.5G) offers 34.3 mA/cm² above the band gap of 1.36 eV, of which a film 500 nm thick on a mirror, with no reflection at its front, absorbs 28.5 by direct transitions. With only the radiative loss of a perfect absorber with that gap, a film's efficiency would be 27.8%.", "The remaining notes are on the crystal's structure and ground state.", "Another structure of this formula, one from the Materials Project in space group P1 too but with its atoms arranged differently, lies 33 meV per atom below the crystal."]}, "run_times": {"this_property": ["HSE06 single point with band energies (36 atoms, 16 k-points, bands at 2 k-points, spin-polarised): 2.5 min on 16 vCPUs (Intel Xeon).", "r²SCAN+U single point with independent-particle optics (36 atoms, 96 k-points, 48-point k-mesh for the optics, 296 bands, k·p interpolation between the k-points, spin-polarised): 8.2 min on 16 vCPUs (Intel Xeon).", "r²SCAN+U single point with independent-particle optics (36 atoms, 96 k-points, 1 k-point for the optics, 95 empty bands, spin-polarised): 4.9 min on 16 vCPUs (Intel Xeon).", "Together these used 4.2 vCPU-hours."]}}